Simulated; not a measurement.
{"series": "Guests making the same hops into vacancies of amorphous Ti₄₇N₃₃O₂₀, in which only the guest changes", "guest": "Bi", "host": "amorphous Ti₄₇N₃₃O₂₀", "what": "One Bi atom on a site of Ti, hopping into a vacancy of that site's element beside it. A real glass needn't diffuse by vacancies, which can close up, above all when it's warm.", "method": "Plane-wave PAW DFT in our DFT code, in neutral cells at the host's own lattice, with a Gaussian smearing of 0.1 eV and no vibrational terms. r²SCAN relaxed the atoms to about 0.025 eV/Å, and ran climbing-image elastic bands to 0.06, at the one k-point (¼, ¼, ¼) and without the program's default test that a top has only one unstable direction. Its energies are single points with a search for lower electronic states, on a shifted 2×2×2 mesh, with a smooth cutoff centred on 540 eV, and are extrapolated to no smearing. PBEsol and RPBE have the same structures, scaled to the host's volume in that functional, with no relaxation or search of their own, so a very low barrier can come out negative. They start from r²SCAN's state, or for a foreign guest from V to Ni afresh, with a moment on it.", "search": "The learned potential PET-MAD-S 1.6 tried 24 random vacancies, each with up to three of its nearest like atoms. 20 stayed open at both ends of a hop with a barrier, and each took its easiest such hop. r²SCAN ran 12 of them for the host's own atom, and these are among those that it confirmed. So they aren't a fair sample of all its sites, and probably favour that atom over a guest. A guest starts from that atom's band. The potential also relaxed three bowed paths for it, and r²SCAN ran the lowest that went another way, if that was about as low. Other neighbours' hops, and the vacancy's way back round the guest, weren't tried.", "definitions": "The substitution energy is that of exchanging a host atom for the guest, with both elements as reservoirs. It and the binding count from any lower state to which the host relaxed once its atom was put back (host_settled_by_eV). A vacancy's formation energy is against its own element too. The binding is positive where the guest makes the vacancy cheaper to form. The barrier is the path's top over its start. The activation over the host's own atom is the guest's barrier, less that atom's on the same hop and less the binding. An element's reference is its crystal, relaxed in each functional: rhombohedral Bi; hexagonal close-packed Ti. A rate is (kT/h) exp(−barrier/kT), with that prefactor assumed, for a guest that is already at the start. It ignores the hop back, and so is no rate of diffusion. Neighbours lie within 0.45 Å of the sum of the two covalent radii. Charges and volumes are Bader's, and are null where the program warned of unstable basins at or beside the guest, and for Be, whose charges proved erratic. Moments are Hirshfeld's, and in a host that is otherwise no magnet a small one on the cell alone may be an artefact. atoms_near lists those within 3.6 Å of the guest, by their x, y and z from it in Å. band is at the one k-point, and gives each image's distance of the guest from its start in Å, and its energy in eV. Of the other bands, an unfinished one was usually stopped as too high, so its top is no saddle, and one to no well ends under 0.05 eV below its top. band's_warnings are the program's own codes. estimated_change_at_a_relaxed_volume_eV comes from the pressures and the bulk modulus, and isn't included in any value.", "lab_check": "This sort of host hasn't been checked. In metallic glasses, changes between guests in the main method's mean activation over the host's own atom missed those in measured activation energies of diffusion by 105% of their size.", "known_errors": "Sites differ, and one guest's barriers in one host scatter by a median 60% of their mean. A missed path leaves a barrier too high. Twice as many bowed paths from another seed moved 48 barriers by a mean of 0.000 eV (0.0% of their mean size). Going from the one k-point to the mesh moved 1309 barriers of voids and vacancies by a mean of 0.05 eV (5% of their mean size), and a 3×3×3 mesh then moved 16 voids' barriers by a mean of 0.02 eV (1% of their mean size). VASP's r²SCAN, on the same structures, differed from 23 barriers by a mean of 0.005 eV (0.5% of their mean size). The test of a top's order left 13 voids' barriers unchanged, 12 of them in metallic glasses. Three more, in trial cells of nitrides, gave no comparison, as the repeat found a lower start. No larger cell was tried.", "the_host": {"cells": "3 periodic cells with no surface, chosen from four or five for a low energy and no strong Bragg peak, though so small a cell can be partly ordered or demixed. Learned potentials quenched them from the melt (NEP89, under 1 GPa, at about 400 K/ps; PET-MAD-S 1.6 at about 700 K/ps), with springs to keep hot anions from pairing. The learned PET-MAD-S 1.6 annealed each briefly and kept whichever of 400 or more local disturbances, swaps of unlike atoms among them, lowered it, and r²SCAN relaxed it to about zero stress. Such a glass can still settle further, and a deposited film can be more porous, less pure or crystalline.", "atoms_in_a_cell": {"N": 40, "O": 24, "Ti": 56}, "in_r²SCAN_without_spin": {"density_g_cm3": 4.66, "one_cell's_rough_bulk_modulus_GPa": 180, "states_at_the_Fermi_level_per_eV_and_atom": 0.39, "mean_Bader_charges_e": {"N": -1.72, "O": -1.32, "Ti": 1.79}}}, "over_the_hops": {"on_Ti_sites": {"substitution_energy_eV": {"count": 4, "mean": {"r²SCAN": 6.75, "PBEsol": 6.49, "RPBE": 6.18}, "r²SCAN's_range": [5.77, 7.29], "r²SCAN's_standard_error": 0.33, "methods'_agreement_beyond_0.05_eV": {"on_each_member's_sign": {"agree": 4, "disagree": 0}, "on_each_pair's_order": {"agree": 5, "disagree": 0, "too_close_to_tell": 1}}}, "activation_over_the_host's_own_atom_eV": {"count": 1, "mean": {"r²SCAN": -0.58, "PBEsol": -0.51, "RPBE": -0.56}, "methods'_agreement_beyond_0.05_eV": {"on_each_member's_sign": {"agree": 1, "disagree": 0}}}}}, "hops": [{"hop": 1, "cell": 1, "between_sites_of": "Ti", "substitution_energy_eV": {"r²SCAN": 5.77, "PBEsol": 5.34, "RPBE": 5.25}, "activation_over_the_host's_own_atom_eV": {"r²SCAN": -0.58, "PBEsol": -0.51, "RPBE": -0.56}, "barrier_of_the_host's_own_atom_eV": {"r²SCAN": 1.15, "PBEsol": 1.36, "RPBE": 1.15}, "vacancy's_formation_energy_with_no_guest_eV": {"r²SCAN": 2.46, "PBEsol": 2.42, "RPBE": 1.74}, "in_r²SCAN": {"with_no_vacancy": {"distance_from_the_site_Å": 0.3, "neighbours": {"N": {"count": 3, "shortest_Å": 2.25, "mean_Å": 2.38}, "O": {"count": 2, "shortest_Å": 2.45, "mean_Å": 2.47}, "Ti": {"count": 11, "shortest_Å": 2.87, "mean_Å": 3.22}}, "charge_e": 0.97, "volume_Å³": 19.9, "moment_μB": 0.0, "cell's_moment_μB": 1.0}, "at_the_start": {"neighbours": {"N": {"count": 3, "shortest_Å": 2.39, "mean_Å": 2.42}, "O": {"count": 2, "shortest_Å": 2.31, "mean_Å": 2.35}, "Ti": {"count": 9, "shortest_Å": 2.83, "mean_Å": 3.27}}, "charge_e": 1.26, "volume_Å³": 19.4, "moment_μB": 0.0, "cell's_moment_μB": 0.8, "atoms_near": "O 0.07 2.13 -0.90; N 0.93 -0.95 -1.98; O 1.51 -1.62 0.89; N -2.11 -0.13 1.16; N -0.67 -2.33 -0.32; Ti -0.86 1.35 -2.33; O 2.45 1.49 0.64; N 0.88 1.11 2.75; Ti -1.12 -1.79 -2.37; Ti 1.47 -2.60 -1.08; Ti -3.17 0.30 -0.89; Ti 0.23 -2.97 1.48; Ti -2.54 -2.15 0.37; Ti 1.27 2.74 1.47; Ti -1.23 1.47 2.76; N -0.69 3.07 1.52; Ti -1.69 -1.29 2.79; Ti -1.49 3.23 -0.27"}, "at_the_top": {"neighbours": {"N": {"count": 1, "shortest_Å": 2.17, "mean_Å": 2.17}, "O": {"count": 4, "shortest_Å": 2.18, "mean_Å": 2.36}, "Ti": {"count": 5, "shortest_Å": 3.12, "mean_Å": 3.31}}, "charge_e": 1.84, "volume_Å³": 18.9, "moment_μB": 0.0, "atoms_near": "N -0.91 -1.08 -1.65; O -1.60 1.44 -0.30; O 0.06 -1.99 1.02; O 1.27 1.76 1.21; O 2.39 -0.26 -0.81; O 2.41 -0.75 1.60; Ti -2.40 0.69 -1.87; N -0.51 0.80 3.12; Ti 3.04 1.00 0.73; Ti 1.46 0.52 2.97; Ti -0.55 -3.11 -1.11; Ti -0.08 2.69 2.18; N -2.28 -2.73 -0.04"}, "moving_most_across_the_top": "the guest", "at_the_end": {"neighbours": {"N": {"count": 1, "shortest_Å": 2.3, "mean_Å": 2.3}, "O": {"count": 4, "shortest_Å": 2.19, "mean_Å": 2.42}, "Ti": {"count": 6, "shortest_Å": 2.86, "mean_Å": 3.19}}, "charge_e": 1.2, "volume_Å³": 20.7, "moment_μB": 0.0}, "jump_Å": 2.68, "neighbours_left_behind": 11, "other_atoms_that_moved_over_1_Å": [], "band": [[0.0, 0.0], [0.3, 0.06], [0.5, -0.04], [1.0, 0.32], [1.6, 0.48], [2.2, 0.16], [2.6, 0.0], [2.7, -0.33]], "band's_warnings": ["neb_end_point"], "moved_with_spin": false, "rise_in_the_cell's_pressure_from_start_to_top_GPa": 0.57, "estimated_change_at_a_relaxed_volume_eV": {"barrier": -0.06}}}, {"hop": 2, "cell": 1, "between_sites_of": "Ti", "no_binding": "The guest's places with and without the vacancy are 1.1 Å apart, so the difference between two sites might count as binding.", "doubts": ["Some of these results are doubtful; see the notes after them."], "substitution_energy_eV": {"r²SCAN": 6.95, "PBEsol": 6.58, "RPBE": 6.42}, "barrier_of_the_host's_own_atom_eV": {"r²SCAN": 0.71, "PBEsol": 0.8, "RPBE": 0.75}, "vacancy's_formation_energy_with_no_guest_eV": {"r²SCAN": 2.74, "PBEsol": 3.13, "RPBE": 2.19}, "in_r²SCAN": {"with_no_vacancy": {"distance_from_the_site_Å": 0.7, "neighbours": {"N": {"count": 3, "shortest_Å": 2.47, "mean_Å": 2.5}, "Ti": {"count": 9, "shortest_Å": 2.62, "mean_Å": 2.99}}, "charge_e": 0.26, "volume_Å³": 20.2, "moment_μB": 0.0, "cell's_moment_μB": 0.4}, "at_the_start": {"neighbours": {"N": {"count": 4, "shortest_Å": 2.23, "mean_Å": 2.35}, "Ti": {"count": 8, "shortest_Å": 2.83, "mean_Å": 3.13}}, "charge_e": 1.13, "volume_Å³": 19.8, "moment_μB": 0.0, "cell's_moment_μB": 0.2, "atoms_near": "N -0.29 -2.15 -0.48; N 2.01 -0.40 -1.03; N -2.09 0.06 -1.10; N -0.52 2.37 0.70; N 1.72 0.18 2.16; Ti -1.79 1.99 -0.93; Ti 1.86 -2.26 -0.48; Ti -2.42 -1.74 -0.43; Ti -0.07 -0.07 3.07; Ti 1.08 2.79 -0.71; N -1.96 0.00 2.40; Ti 3.06 0.02 0.53; N -0.03 -2.12 2.60; O -0.50 2.60 -2.19; Ti 1.22 2.50 2.11; Ti -1.83 1.98 2.25; O 2.70 2.19 0.56"}, "at_the_top": {"neighbours": {"N": {"count": 4, "shortest_Å": 2.23, "mean_Å": 2.43}, "Ti": {"count": 7, "shortest_Å": 2.8, "mean_Å": 3.05}}, "charge_e": 0.82, "volume_Å³": 21.5, "moment_μB": 0.0, "cell's_moment_μB": 0.0, "atoms_near": "N -0.40 -2.16 -0.40; N 1.95 -0.50 -1.13; N -0.58 2.36 0.78; N -2.33 -0.06 -1.22; Ti -1.86 1.91 -0.85; N 1.65 0.19 2.33; Ti 1.73 -2.30 -0.37; Ti 2.87 0.01 0.55; Ti -2.45 -1.76 -0.33; Ti 1.00 2.80 -0.61; Ti -0.14 -0.06 3.16; N -2.03 -0.01 2.46; O -0.58 2.59 -2.10; N -0.10 -2.12 2.70; O 2.61 2.18 0.65; Ti 1.15 2.47 2.20; Ti -1.89 1.97 2.31"}, "moving_most_across_the_top": "N, 2.6 Å from the guest", "at_the_end": {"neighbours": {"N": {"count": 3, "shortest_Å": 2.2, "mean_Å": 2.23}, "O": {"count": 1, "shortest_Å": 2.58, "mean_Å": 2.58}, "Ti": {"count": 8, "shortest_Å": 3.0, "mean_Å": 3.3}}, "charge_e": 1.49, "volume_Å³": 20.1, "moment_μB": 0.0, "cell's_moment_μB": 0.5}, "jump_Å": 2.22, "neighbours_left_behind": 6, "other_atoms_that_moved_over_1_Å": [], "band": [[0.0, 0.0], [0.1, 0.1], [0.1, -0.06], [0.3, -0.11], [1.1, -0.17], [1.5, -0.51], [1.8, -0.68], [2.2, -1.11], [2.2, -1.2]], "moved_with_spin": false, "rise_in_the_cell's_pressure_from_start_to_top_GPa": -0.03, "estimated_change_at_a_relaxed_volume_eV": {"barrier": 0.0}}, "notes_on_the_results": {"doubts": ["The motion across the top is chiefly that of other atoms, so the barrier of the hopping atom's own step may differ.", "At the end, a host atom lies over 1 Å from its place in the hop of the host's own atom."]}}, {"hop": 3, "cell": 2, "between_sites_of": "Ti", "no_barrier": "From both sites the guest relaxed to within 1 Å of one place, so it makes no hop between them.", "substitution_energy_eV": {"r²SCAN": 6.99, "PBEsol": 6.61, "RPBE": 6.36}, "barrier_of_the_host's_own_atom_eV": {"r²SCAN": 0.88, "PBEsol": 0.92, "RPBE": 0.84}, "vacancy's_formation_energy_with_no_guest_eV": {"r²SCAN": 2.26, "PBEsol": 2.71, "RPBE": 1.71}, "in_r²SCAN": {"with_no_vacancy": {"distance_from_the_site_Å": 0.6, "neighbours": {"N": {"count": 4, "shortest_Å": 2.25, "mean_Å": 2.4}, "Ti": {"count": 10, "shortest_Å": 2.75, "mean_Å": 3.08}}, "charge_e": 0.65, "volume_Å³": 20.0, "moment_μB": 0.0}, "at_the_start": {"neighbours": {"N": {"count": 4, "shortest_Å": 2.27, "mean_Å": 2.43}, "Ti": {"count": 8, "shortest_Å": 2.85, "mean_Å": 3.12}}, "charge_e": 0.75, "volume_Å³": 21.8, "moment_μB": 0.0, "atoms_near": "N -0.41 -1.44 1.71; N 1.93 -1.25 -0.04; N 1.22 0.72 -2.11; N -2.59 -0.05 0.30; Ti -1.92 -0.23 2.10; Ti 0.44 2.55 -1.33; Ti 1.79 -1.18 -2.08; Ti -0.58 0.50 -2.95; O -1.23 -2.70 -0.74; Ti 1.28 -2.44 1.38; Ti -0.20 2.27 2.23; N 1.60 1.13 2.53; N -1.40 2.08 -2.04; N -2.02 -0.71 -2.42; Ti -2.90 0.93 -1.51; O 2.11 2.70 -0.39; Ti -2.93 -1.72 -0.71; O -1.35 3.09 0.89; Ti 0.80 -0.45 3.42"}}}, {"hop": 4, "cell": 3, "between_sites_of": "Ti", "no_barrier": "The guest hardly rests at its start, as its path rises by under 0.05 eV, on the band or in the single points.", "no_binding": "The guest's places with and without the vacancy are 1.8 Å apart, so the difference between two sites would count as binding.", "doubts": ["At the start, the guest lies over 1 Å from its place in the hop of the host's own atom."], "substitution_energy_eV": {"r²SCAN": 7.29, "PBEsol": 7.42, "RPBE": 6.68}, "barrier_of_the_host's_own_atom_eV": {"r²SCAN": 0.94, "PBEsol": 1.1, "RPBE": 1.04}, "vacancy's_formation_energy_with_no_guest_eV": {"r²SCAN": 1.98, "PBEsol": 2.32, "RPBE": 1.37}, "in_r²SCAN": {"with_no_vacancy": {"distance_from_the_site_Å": 0.8, "neighbours": {"N": {"count": 2, "shortest_Å": 2.29, "mean_Å": 2.39}, "Ti": {"count": 11, "shortest_Å": 2.57, "mean_Å": 2.98}}, "charge_e": -0.3, "volume_Å³": 22.4, "moment_μB": 0.0, "cell's_moment_μB": 2.1}, "at_the_start": {"neighbours": {"N": {"count": 4, "shortest_Å": 2.2, "mean_Å": 2.45}, "Ti": {"count": 7, "shortest_Å": 2.9, "mean_Å": 3.07}}, "charge_e": 0.89, "volume_Å³": 21.7, "moment_μB": 0.0, "cell's_moment_μB": 0.4, "atoms_near": "N -2.17 0.04 -0.37; N 0.31 -1.71 1.75; N 2.44 0.08 0.52; N 0.34 2.61 -0.04; Ti 2.08 -1.79 0.92; Ti -1.69 2.13 -1.00; O -0.82 1.10 -2.58; Ti -0.48 2.35 1.85; Ti -2.31 -1.99 0.11; O -1.12 -2.50 -1.41; Ti 2.13 2.13 0.64; Ti -2.73 0.56 1.55; N 1.32 1.62 2.43; O 1.48 -1.55 -2.40; Ti 2.98 -0.07 -1.44; N -1.23 0.84 3.07; O -2.29 2.38 0.85; Ti -1.18 -1.28 3.12"}}}], "run_times": ["r²SCAN relaxations and elastic bands in our DFT code, for a hop into a vacancy, 4 runs (119 atoms): 23 to 35 s each on one H200.", "searches for lower electronic states, and single points in r²SCAN, PBEsol and RPBE, in our DFT code, 7 runs (119 to 120 atoms): 40 to 218 s each on one H200.", "a search for paths on the learned potential PET-MAD-S 1.6, 4 runs (119 atoms): 47 to 529 s each on 4 vCPUs (Intel Xeon).", "r²SCAN relaxations and elastic bands in our DFT code, for a hop into a vacancy, 4 runs (119 atoms): 16 to 46 s each on one H100.", "searches for lower electronic states, and single points in r²SCAN, PBEsol and RPBE, in our DFT code, 8 runs (119 to 120 atoms): 38 to 292 s each on one H100.", "r²SCAN relaxations in our DFT code, of a guest on the host's site, 4 runs (120 atoms): 159 to 263 s each on 8 vCPUs (AMD EPYC 9755).", "r²SCAN relaxation of an element's crystal in our DFT code, 2 runs (2 atoms): 15 to 21 s each on 8 vCPUs (AMD EPYC).", "PBEsol relaxation of an element's crystal in our DFT code, 2 runs (2 atoms): 12 to 24 s each on 8 vCPUs (AMD EPYC, AMD EPYC 9755).", "RPBE relaxation of an element's crystal in our DFT code, 2 runs (2 atoms): 12 to 17 s each on 8 vCPUs (AMD EPYC)."]}